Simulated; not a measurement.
{"formula": "Ti7MoN8", "space_group": "Fm-3m", "property": "thermal expansion", "method": {"name": "harmonic phonons by finite displacements in r²SCAN", "program": "Our DFT code for the forces and phonopy 4.13 for the interpolation, with our own scripts for the force constants and sums", "known_error": "In our tests of r²SCAN, 11 of 136 crystals with a measured structure had an imaginary mode, and in 7 crystals whose lowest mode was at 20i to 73i cm⁻¹, VASP's lay within 9 cm⁻¹ of it."}, "notes": ["The electrons are smeared by 0.15 eV, which weakens any anomaly that comes from the Fermi surface.", "In a metal an imaginary mode can depend on the functional: in our test on a compound without moments, one of about 70i cm⁻¹ in r²SCAN was a real 75 in PBEsol.", "The k-points can move a metal's low modes far: in our tests a denser mesh raised one by half in one metal, and made a large imaginary one real in another."], "caution": "Some of these results are doubtful; see the notes after them.", "structure": {"cell": {"a": 8.484}, "sites": [["Ti", "4a", 0, 0, 0], ["Ti", "24d", 0, 0.25, 0.25], ["Mo", "4b", 0.5, 0.5, 0.5], ["N", "8c", 0.25, 0.25, 0.25], ["N", "24e", 0.2448, 0, 0]], "relaxed_in": "r²SCAN", "starting_structure": "an ordered model of a disordered alloy, made by putting other elements into a structure from the Materials Project or the Crystallography Open Database and relaxing it with the learned potential PET-OMat"}, "values": {"mean_linear_expansion_at_300_K_1e-6_per_K": null}, "ground_state": {"method": "r²SCAN", "program": "our DFT code", "energy_above_hull_meV_per_atom": 29, "magnetic_order": "none"}, "notes_on_the_results": {"notes": ["No expansion was calculated, since the quasi-harmonic approximation needs every phonon to be real.", "The imaginary modes weren't calculated again with more k-points, although too few can make one where the bands are steep.", "There are imaginary modes at 2 of the 3 wavevectors that were calculated. The lowest calculated mode is 182i cm⁻¹ at L. It has 52% of its kinetic energy on Mo, 37% on Ti and 11% on N, and moves the atoms mostly across the wavevector. Mo moves furthest. So the crystal, as calculated, would distort at 0 K, unless zero-point motion prevents it. Heat can make such a structure stable, which harmonic phonons can't show."]}, "run_times": {"this_property": ["Our DFT code, r²SCAN single point (16 atoms, 8×8×8 k-mesh): 13 s on 4 vCPUs (AMD EPYC).", "Our DFT code, r²SCAN single point, 17 runs: from 29 s (16 atoms, 8×8×8 k-mesh) to 1.7 min (32 atoms, 256 k-points) on 16 vCPUs (AMD EPYC), summing to 19 min.", "phonopy, phonon spectrum and thermal properties from given force constants (16 atoms): 2 s on 4 vCPUs (AMD EPYC).", "phonopy, phonon density of states from given force constants (16 atoms): 2 s on 4 vCPUs (Intel Xeon).", "Together these used 5.1 vCPU-hours."]}}